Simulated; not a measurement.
{"formula": "Fe3Cr2V(PO4)6", "space_group": "P1", "property": "electric field gradients and quadrupole couplings", "method": {"name": "r²SCAN+U (U = 2.5 eV on Fe, 1 eV on Cr and 1 eV on V)", "program": "dft", "known_error": "In our tests on 74 crystals, none a known magnet or with a U, 83 quadrupole couplings lay typically 10% from the measured ones, but small ones can be far off, and in four salts with nearly degenerate d orbitals Fe's Mössbauer splittings were mostly 1.6 to 3 times too large."}, "notes": ["The gradients are for atoms at rest. Vzz is the tensor's principal value of largest size. A coupling is the size of eQVzz/h, for the isotope's tabulated quadrupole moment Q (Stone, IAEA, INDC(NDS)-0833, 2021). A site's number counts its element's sites in the structure's order.", "The gradients are those of the magnetic state, whose order, uneven filling of the orbitals or slight distortion can give a site a gradient or an asymmetry that the structure's symmetry forbids. Where it makes a site's atoms differ, the largest is given. An NQR line leaves out the hyperfine field of that order, which would split it.", "The remaining notes are on the crystal's structure and ground state.", "In our tests on oxides, the gap in r²SCAN with a U missed measured ones by 0.5 eV on average, and was about as often too wide as too narrow.", "r²SCAN+U can choose the wrong magnetic order, or give one to a crystal that really has none.", "With a U, an order of the d orbitals can distort a crystal far more than it really does."], "caution": "Some of these results are doubtful; see the notes after them.", "structure": {"cell": {"a": 8.287, "b": 8.296, "c": 8.31, "alpha": 61.94, "beta": 62.08, "gamma": 62.04}, "sites": [["Fe", "1a", 0, 0, 0], ["Fe", "1a", 0.2074, 0.2087, 0.2071], ["Fe", "1a", 0.5009, 0.5008, 0.4999], ["Cr", "1a", 0.3533, 0.3544, 0.3531], ["Cr", "1a", 0.8538, 0.8542, 0.8552], ["V", "1a", 0.7093, 0.7133, 0.7129], ["P", "1a", 0.1046, 0.402, 0.8027], ["P", "1a", 0.3046, 0.9029, 0.6038], ["P", "1a", 0.4023, 0.805, 0.1058], ["P", "1a", 0.604, 0.3058, 0.9025], ["P", "1a", 0.8036, 0.105, 0.4015], ["P", "1a", 0.9026, 0.6041, 0.3048], ["O", "1a", 0.0279, 0.2484, 0.846], ["O", "1a", 0.1003, 0.917, 0.7577], ["O", "1a", 0.108, 0.4501, 0.2891], ["O", "1a", 0.1789, 0.3578, 0.9585], ["O", "1a", 0.2481, 0.85, 0.0288], ["O", "1a", 0.2578, 0.4169, 0.5991], ["O", "1a", 0.2919, 0.1072, 0.45], ["O", "1a", 0.3467, 0.748, 0.5296], ["O", "1a", 0.3592, 0.9596, 0.1808], ["O", "1a", 0.4159, 0.6004, 0.2584], ["O", "1a", 0.4502, 0.2913, 0.1068], ["O", "1a", 0.4598, 0.8575, 0.6802], ["O", "1a", 0.5288, 0.3484, 0.7479], ["O", "1a", 0.5995, 0.2582, 0.4164], ["O", "1a", 0.6072, 0.7916, 0.9527], ["O", "1a", 0.6771, 0.4624, 0.8593], ["O", "1a", 0.7485, 0.5289, 0.3447], ["O", "1a", 0.7579, 0.101, 0.9165], ["O", "1a", 0.7892, 0.9502, 0.6066], ["O", "1a", 0.8476, 0.0298, 0.2471], ["O", "1a", 0.8577, 0.6776, 0.4598], ["O", "1a", 0.9174, 0.7582, 0.0994], ["O", "1a", 0.9501, 0.6069, 0.7901], ["O", "1a", 0.9595, 0.1779, 0.3603]], "relaxed_in": "r²SCAN+U (U = 2.5 eV on Fe, 1 eV on Cr and 1 eV on V)", "starting_structure": "a calculated one from the Materials Project"}, "values": {"sites": {"Fe1": {"Vzz_1e21_V_per_m2": 2.35, "asymmetry": 0.1}, "Fe2": {"Vzz_1e21_V_per_m2": 2.24, "asymmetry": 0.11}, "Fe3": {"Vzz_1e21_V_per_m2": 2.5, "asymmetry": 0.12}, "Cr1": {"Vzz_1e21_V_per_m2": -1.01, "asymmetry": 0.27, "isotope": "53Cr", "quadrupole_coupling_size_MHz": 3.68, "highest_NQR_line_MHz": 1.86}, "Cr2": {"Vzz_1e21_V_per_m2": -1.19, "asymmetry": 0.27, "isotope": "53Cr", "quadrupole_coupling_size_MHz": 4.32, "highest_NQR_line_MHz": 2.18}, "V": {"Vzz_1e21_V_per_m2": 6.98, "asymmetry": 0.96, "Vzz_axis": "at 50° to its shortest bond (to O)", "isotope": "51V", "quadrupole_coupling_size_MHz": 8.78, "highest_NQR_line_MHz": 1.7}, "P1": {"Vzz_1e21_V_per_m2": 2.32, "asymmetry": 0.49}, "P2": {"Vzz_1e21_V_per_m2": 2.34, "asymmetry": 0.42}, "P3": {"Vzz_1e21_V_per_m2": 2.32, "asymmetry": 0.51}, "P4": {"Vzz_1e21_V_per_m2": 2.39, "asymmetry": 0.45}, "P5": {"Vzz_1e21_V_per_m2": 2.39, "asymmetry": 0.5}, "P6": {"Vzz_1e21_V_per_m2": 2.56, "asymmetry": 0.67}, "O1": {"Vzz_1e21_V_per_m2": 10.2, "asymmetry": 0.1, "isotope": "17O", "quadrupole_coupling_size_MHz": 6.33, "highest_NQR_line_MHz": 1.9}, "O2": {"Vzz_1e21_V_per_m2": 10.7, "asymmetry": 0.74, "isotope": "17O", "quadrupole_coupling_size_MHz": 6.62, "highest_NQR_line_MHz": 1.83}, "O3": {"Vzz_1e21_V_per_m2": 10.6, "asymmetry": 0.77, "isotope": "17O", "quadrupole_coupling_size_MHz": 6.56, "highest_NQR_line_MHz": 1.8}, "O4": {"Vzz_1e21_V_per_m2": 10.4, "asymmetry": 0.1, "isotope": "17O", "quadrupole_coupling_size_MHz": 6.42, "highest_NQR_line_MHz": 1.92}, "O5": {"Vzz_1e21_V_per_m2": 10.3, "asymmetry": 0.1, "isotope": "17O", "quadrupole_coupling_size_MHz": 6.38, "highest_NQR_line_MHz": 1.91}, "O6": {"Vzz_1e21_V_per_m2": 10.6, "asymmetry": 0.73, "isotope": "17O", "quadrupole_coupling_size_MHz": 6.56, "highest_NQR_line_MHz": 1.81}, "O7": {"Vzz_1e21_V_per_m2": 10.7, "asymmetry": 0.73, "isotope": "17O", "quadrupole_coupling_size_MHz": 6.62, "highest_NQR_line_MHz": 1.83}, "O8": {"Vzz_1e21_V_per_m2": 10.3, "asymmetry": 0.1, "isotope": "17O", "quadrupole_coupling_size_MHz": 6.37, "highest_NQR_line_MHz": 1.91}, "O9": {"Vzz_1e21_V_per_m2": 10.3, "asymmetry": 0.1, "isotope": "17O", "quadrupole_coupling_size_MHz": 6.38, "highest_NQR_line_MHz": 1.91}, "O10": {"Vzz_1e21_V_per_m2": 10.6, "asymmetry": 0.74, "isotope": "17O", "quadrupole_coupling_size_MHz": 6.55, "highest_NQR_line_MHz": 1.81}, "O11": {"Vzz_1e21_V_per_m2": 10.7, "asymmetry": 0.74, "isotope": "17O", "quadrupole_coupling_size_MHz": 6.6, "highest_NQR_line_MHz": 1.82}, "O12": {"Vzz_1e21_V_per_m2": 9.93, "asymmetry": 0.12, "isotope": "17O", "quadrupole_coupling_size_MHz": 6.15, "highest_NQR_line_MHz": 1.84}, "O13": {"Vzz_1e21_V_per_m2": 10.3, "asymmetry": 0.1, "isotope": "17O", "quadrupole_coupling_size_MHz": 6.37, "highest_NQR_line_MHz": 1.91}, "O14": {"Vzz_1e21_V_per_m2": 10.6, "asymmetry": 0.73, "isotope": "17O", "quadrupole_coupling_size_MHz": 6.54, "highest_NQR_line_MHz": 1.81}, "O15": {"Vzz_1e21_V_per_m2": 10.7, "asymmetry": 0.73, "isotope": "17O", "quadrupole_coupling_size_MHz": 6.62, "highest_NQR_line_MHz": 1.83}, "O16": {"Vzz_1e21_V_per_m2": 10.1, "asymmetry": 0.15, "isotope": "17O", "quadrupole_coupling_size_MHz": 6.24, "highest_NQR_line_MHz": 1.86}, "O17": {"Vzz_1e21_V_per_m2": 10.2, "asymmetry": 0.1, "isotope": "17O", "quadrupole_coupling_size_MHz": 6.34, "highest_NQR_line_MHz": 1.9}, "O18": {"Vzz_1e21_V_per_m2": 10.8, "asymmetry": 0.74, "isotope": "17O", "quadrupole_coupling_size_MHz": 6.67, "highest_NQR_line_MHz": 1.84}, "O19": {"Vzz_1e21_V_per_m2": 10.4, "asymmetry": 0.71, "isotope": "17O", "quadrupole_coupling_size_MHz": 6.41, "highest_NQR_line_MHz": 1.78}, "O20": {"Vzz_1e21_V_per_m2": 10.3, "asymmetry": 0.1, "isotope": "17O", "quadrupole_coupling_size_MHz": 6.37, "highest_NQR_line_MHz": 1.91}, "O21": {"Vzz_1e21_V_per_m2": 10.2, "asymmetry": 0.16, "isotope": "17O", "quadrupole_coupling_size_MHz": 6.31, "highest_NQR_line_MHz": 1.88}, "O22": {"Vzz_1e21_V_per_m2": 10.7, "asymmetry": 0.76, "isotope": "17O", "quadrupole_coupling_size_MHz": 6.63, "highest_NQR_line_MHz": 1.82}, "O23": {"Vzz_1e21_V_per_m2": 10.5, "asymmetry": 0.72, "isotope": "17O", "quadrupole_coupling_size_MHz": 6.48, "highest_NQR_line_MHz": 1.8}, "O24": {"Vzz_1e21_V_per_m2": 10.3, "asymmetry": 0.1, "isotope": "17O", "quadrupole_coupling_size_MHz": 6.38, "highest_NQR_line_MHz": 1.91}}}, "ground_state": {"method": "r²SCAN+U", "program": "dft", "energy_above_hull_meV_per_atom": 46, "magnetic_order": "ferrimagnetic"}, "notes_on_the_results": {"notes": ["By Löwdin's projections, V's d orbitals hold 3.18 electrons, and dxy + dx²−y² − (dxz + dyz)/2 − dz² is +0.47, with z along the axis of Vzz. These counts move charge from anions to cations, so they compare only between sites with like neighbours, and to about 0.03 electron. A positive imbalance makes Vzz more positive, but uneven p orbitals, which aren't counted, often outweigh it.", "Where the asymmetry is near 1, Vzz's sign and axis say little.", "The remaining notes are on the crystal's structure and ground state.", "The crystal's structure is within 0.1 Å of space group R3.", "The crystal's relaxation began in space group R3 with 36 atoms in the primitive cell, and didn't keep that symmetry.", "The electrons with a U may settle in several states, and this is the lowest that a search found in this cell."]}, "run_times": {"this_property": ["r²SCAN+U single point with electric field gradients (36 atoms, 5×5×5 k-mesh, spin-polarised): 3.1 min on 16 vCPUs (AMD EPYC).", "r²SCAN+U single point (36 atoms, 5×5×5 k-mesh, spin-polarised): 4.2 min on 16 vCPUs (AMD EPYC).", "Together these used 2.0 vCPU-hours."]}}